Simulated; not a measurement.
{"formula": "InIrSe3", "space_group": "C2", "property": "relaxed structure and formation energy", "method": {"name": "r²SCAN+rVV10", "program": "dft"}, "notes": ["A learned potential took the relaxation's first steps, and DFT finished it. No distortion of lower symmetry was looked for, except any that an order of spins or orbitals brings, so the crystal may be unstable against one.", "The values with spin–orbit coupling rest on a further run, with no atom moved. All the others leave it out.", "The hull is built from a list of measured and predicted phases of these elements, in the same method. Most of those were relaxed by a learned potential and then loosely by DFT, which in a few left the potential's cell as it was.", "In our tests the cohesive energies of 22 transition metals missed by 0.4 eV per atom on average, and a compound carries its elements' errors in proportion.", "A label such as In1 counts that element's sites, in the structure's order.", "The formation energy is relative to fcc In, fcc Ir and trigonal Se.", "Our list of phases has no other structure of this formula, so none was compared.", "Its two gaps alone don't show whether spin–orbit coupling has inverted the bands."], "caution": "Some of these results are doubtful; see the notes after them.", "structure": {"cell": {"a": 6.529, "b": 11.382, "c": 6.728, "beta": 108.92}, "sites": [["In", "2a", 0, 0, 0], ["In", "2b", 0, 0.8531, 0.5], ["Ir", "2a", 0, 0.3427, 0], ["Ir", "2a", 0, 0.6808, 0], ["Se", "4c", 0.2164, 0.5055, 0.2134], ["Se", "4c", 0.2444, 0.693, 0.7832], ["Se", "4c", 0.2462, 0.3245, 0.7799]], "relaxed_in": "r²SCAN+rVV10", "before_relaxation": {"source": "a calculated one from the Alexandria database", "space_group": "C2", "cell": {"a": 6.632, "b": 11.58, "c": 6.959, "beta": 108.93}, "sites": [["In", "2a", 0, 0, 0], ["In", "2b", 0, 0.8545, 0.5], ["Ir", "2a", 0, 0.345, 0], ["Ir", "2a", 0, 0.6828, 0], ["Se", "4c", 0.2131, 0.5077, 0.2028], ["Se", "4c", 0.2442, 0.6973, 0.7916], ["Se", "4c", 0.2466, 0.3253, 0.7866]]}}, "values": {"formation_energy_eV_per_atom": -0.46, "energy_above_hull_meV_per_atom": 63, "cohesive_energy_eV_per_atom": 4.13, "band_gap_eV": 0.21, "gap_is_direct": false, "least_direct_gap_eV": 0.36, "density_g_per_cm3": 7.64, "volume_Å3_per_atom": 23.65, "magnetic_order": "none", "formation_energy_with_spin_orbit_eV_per_atom": -0.46, "band_gap_with_spin_orbit_eV": 0.14, "least_direct_gap_with_spin_orbit_eV": 0.45, "dimensions_of_bonding": 3, "is_polar": true, "nearest_neighbours_Å": {"Ir–Se": 2.45, "In–Se": 2.69}, "neighbours": {"In1": "6 Se (2 at 2.69, 2 at 2.71 and 2 at 2.86 Å) [InSe₆ octahedron, angles 79 to 98°]", "In2": "6 Se (2 at 2.74, 2 at 2.80 and 2 at 2.90 Å) [InSe₆ octahedron, angles 79 to 103°]", "Ir1 and Ir2": "6 Se at 2.45 to 2.59 Å [IrSe₆ octahedron, angles 79 to 96°]", "Se1, Se2 and Se3": "2 Ir at 2.45 to 2.59 Å and 2 In at 2.69 to 2.90 Å"}, "shortest_distances_of_other_pairs_Å": {"In–Ir": 3.63, "Ir–Ir": 3.75, "In–In": 3.76}, "lowest_mixture_of_other_formulas": [{"formula": "In2Se3", "space_group": "I4_1/amd", "share_of_atoms": 0.5, "formation_energy_eV_per_atom": -0.674, "structure_is_by_analogy": true}, {"formula": "IrSe2", "space_group": "Pnma", "share_of_atoms": 0.45, "formation_energy_eV_per_atom": -0.414, "structure_is_from": "the Materials Project"}, {"formula": "Ir", "share_of_atoms": 0.05}], "energy_above_that_mixture_meV_per_atom": 63}, "notes_on_the_results": {"notes": ["With a gap as narrow as this crystal's, r²SCAN+rVV10 can put the wrong valley lowest, as it does in Ge.", "Through its 6 Se, In1 shares edges with 2 In and 6 Ir, and corners with 2 In (In–Se–In 168°). Through its 6 Se, In2 shares edges with 2 In and 4 Ir, and corners with 2 In (In–Se–In 168°) and 4 Ir. Through its 6 Se, each Ir shares edges with 5 In and 3 Ir, and corners with 2 In.", "No moments survive from a start with parallel spins.", "The band gap is indirect, from the zone-boundary point k = (0, 1, 0) to Γ. The least direct gap lies at the zone-boundary point k = (0, 1, 0). Here k is in the reciprocal axes of the conventional cell.", "In r²SCAN+rVV10, a gap as narrow as this crystal's is often half the real one, or less."], "on_the_method": {"known_error": "On compounds with a large volume per atom in our tests, it missed measured formation enthalpies by 0.06 eV per atom and volumes by 1.7% on average. Its competing phases and elements may have used any of our builds. Put on one zero, their energies agreed within 0.13 meV per atom in nine of ten, but about one magnetic run in fifty ended in another state."}}, "run_times": {"relaxation_and_ground_state": ["The learned potential PET-MAD, first guess at the structure, which DFT may not use (10 atoms): 15 s on 4 vCPUs (AMD EPYC).", "r²SCAN+rVV10 single point, 4 runs (10 atoms): from 19 s (60 k-points, light settings) to 35 s (60 k-points, spin-polarised, light settings) on 4 vCPUs (Intel Xeon), summing to 1.8 min.", "r²SCAN+rVV10 single point, 2 runs (10 atoms): 9 s (192 k-points) and 9 s (180 k-points) on 16 vCPUs (AMD EPYC).", "r²SCAN+rVV10 relaxation (10 atoms, 100 k-points, 7 steps): 16 s on 16 vCPUs (Intel Xeon).", "r²SCAN+rVV10 single point with band energies (10 atoms, 96 k-points, bands at 150 k-points): 31 s on 16 vCPUs (Intel Xeon).", "r²SCAN+rVV10 single point with band energies (10 atoms, 96 k-points, bands at 10 k-points): 35 s on 4 vCPUs (Intel Xeon).", "r²SCAN+rVV10+SOC single point with band energies, 2 runs (10 atoms, 60 k-points): 16 s (with a search for the band edges over many further k-points) and 24 s (bands at 10 k-points) on 16 vCPUs.", "Together these used 39 vCPU-minutes."]}}